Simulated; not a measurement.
{"formula": "CaIr2", "space_group": "Fd-3m", "property": "magnetic ordering temperature, exchange couplings and magnons", "method": {"name": "r²SCAN linear response, with a classical Monte Carlo", "program": "The DFT code and UppASD 6.0.2"}, "notes": ["The spins are turned slightly, with all the electrons free to relax, and the energy is mapped on E = −Σ J e·e over pairs of unit vectors, so a positive J favours parallel spins.", "The Curie–Weiss temperature is much rougher than an ordering temperature, and can have the wrong sign where couplings compete.", "A coupling's neighbours are the number of such pairs that an atom of its first site has, on average.", "The values leave out spin–orbit coupling.", "The remaining notes are on the crystal's structure and ground state.", "A real form can lie above another if it is made at high pressure or temperature. DFT can also misrank two forms, as r²SCAN puts rutile above anatase, and hcp Co above bcc."], "caution": "Some of these results are doubtful; see the notes after them.", "values": {"curie_temperature_K": 100, "mean_field_temperature_K": 118, "curie_weiss_temperature_K": 118, "model_keeps_the_order": true, "magnon_bandwidth_meV": 369, "spin_wave_stiffness_meV_Å2": 980, "exchange_stiffness_pJ_per_m": 3.3, "mean_spins_with_what_they_induce_μB": {"Ir": 0.23}, "chief_couplings": [{"pair": "Ir–Ir", "distance_Å": 2.66, "neighbours": 6, "J_meV": 2.8}, {"pair": "Ir–Ir", "distance_Å": 4.61, "neighbours": 12, "J_meV": -0.26}, {"pair": "Ir–Ir", "distance_Å": 5.32, "neighbours": 6, "J_meV": 1.78}, {"pair": "Ir–Ir", "distance_Å": 5.32, "neighbours": 6, "J_meV": 0.27}, {"pair": "Ir–Ir", "distance_Å": 5.95, "neighbours": 12, "J_meV": 0.04}, {"pair": "Ir–Ir", "distance_Å": 7.99, "neighbours": 6, "J_meV": 0.77}, {"pair": "Ir–Ir", "distance_Å": 7.99, "neighbours": 12, "J_meV": -0.07}, {"pair": "Ir–Ir", "distance_Å": 9.6, "neighbours": 36, "J_meV": -0.04}, {"pair": "Ir–Ir", "distance_Å": 10.65, "neighbours": 6, "J_meV": 0.18}, {"pair": "Ir–Ir", "distance_Å": 10.65, "neighbours": 6, "J_meV": -0.04}]}, "structure": {"origin_choice": 2, "cell": {"a": 7.53}, "sites": [["Ca", "8a", 0.125, 0.125, 0.125], ["Ir", "16d", 0.5, 0.5, 0.5]], "relaxed_in": "r²SCAN", "starting_structure": "a calculated one from the Materials Project"}, "ground_state": {"method": "r²SCAN", "program": "dft", "energy_above_hull_meV_per_atom": 21, "magnetic_order": "ferromagnetic"}, "notes_on_the_results": {"notes": ["No d or f shell in it has a moment of over 0.25 μB, so the model takes the atoms with the largest moments for its spins. Such moments needn't act as rigid spins, so its temperatures may be far off.", "In this calculation it is a metal.", "All of one atom's couplings add up to: Ir +30.4 meV. The model fades them out between 12 and 24 Å, and each sum is of the faded ones, though the chief couplings are given whole.", "In the model this order is stable against every small turn, so no spiral, canting or other order lies lower.", "Moments this small change their size as they turn, which the model leaves out, so the temperatures may be wrong by a factor of two or more.", "The magnons are from linear spin-wave theory without anisotropy. The higher magnons would be broadened by the electrons' spin flips. The model holds these small moments at a fixed size, so its magnons may be far off.", "The response is on a k-mesh of 1,024 points, with a smearing of 0.1 eV.", "A metal's distant couplings converge slowly. In our test on 142 metals of up to 16 atoms, by the force theorem, a k-mesh 1.5 times as fine, with the couplings faded out by 36 Å, changed the mean-field temperature by a median 1%. It changed those stiffnesses and magnon speeds that we would give as values by a median 3%, and one in ten by over 14%, and it reversed the order's stability against small turns in 9 of the metals.", "The remaining notes are on the crystal's structure and ground state.", "The crystal lies 21 meV per atom above another structure of this formula, one built by analogy with a form of MgIr₂, in space group P6_3/mmc.", "DFT often gives a metal weak moments that the real one lacks, so this one's may not be real.", "Spin–orbit coupling takes the ground state's density of states at the Fermi level from 0.61 to 0.90 per eV per atom. So large a change may come from a sharp peak, and is then unreliable.", "Spin–orbit coupling takes the ground state's largest spin moment from 0.22 to 0.10 μB."]}, "run_times": {"this_property": ["r²SCAN single point (6 atoms, 5×5×5 k-mesh, spin-polarised, light settings): 4 s on 4 vCPUs (AMD EPYC).", "r²SCAN single point with exchange couplings (6 atoms, 1,024 k-points, spin-polarised): 3.0 min on 8 vCPUs (Intel Xeon).", "UppASD, classical Heisenberg Monte Carlo temperature scan with the model's ground state and spin waves (4 spins and 4,384 couplings per cell, supercells of some thousands of spins): 7.1 min on 4 vCPUs (AMD EPYC).", "Together these used 52 vCPU-minutes."]}}